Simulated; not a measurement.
{"formula": "NaLiHfBr6", "space_group": "P-31c", "property": "relaxed structure and formation energy", "method": {"name": "r²SCAN+rVV10", "program": "dft"}, "notes": ["A learned potential took the relaxation's first steps, and DFT finished it. No distortion of lower symmetry was looked for, except any that an order of spins or orbitals brings, so the crystal may be unstable against one.", "The values with spin–orbit coupling rest on a further run, with no atom moved. All the others leave it out.", "The hull is built from a list of measured and predicted phases of these elements, in the same method. Most of those were relaxed by a learned potential and then loosely by DFT, which in a few left the potential's cell as it was.", "In our tests the cohesive energies of 22 transition metals missed by 0.4 eV per atom on average, and a compound carries its elements' errors in proportion.", "The formation energy is relative to bcc Na, bcc Li, hcp Hf and solid Br₂.", "Our list of phases has no other structure of this formula, so none was compared.", "The gap of a halide in r²SCAN+rVV10 is typically 25 to 35% too narrow, by our tests.", "With spin–orbit coupling a gap in r²SCAN+rVV10 is usually too narrow, so it needn't be nearer the real one than the gap without."], "values": {"formation_energy_eV_per_atom": -1.673, "energy_above_hull_meV_per_atom": 8, "cohesive_energy_eV_per_atom": 3.71, "band_gap_eV": 3.62, "gap_is_direct": false, "least_direct_gap_eV": 3.65, "density_g_per_cm3": 4.52, "volume_Å3_per_atom": 28.07, "magnetic_order": "none", "formation_energy_with_spin_orbit_eV_per_atom": -1.669, "band_gap_with_spin_orbit_eV": 3.44, "least_direct_gap_with_spin_orbit_eV": 3.51, "dimensions_of_bonding": 3, "is_polar": false, "nearest_neighbours_Å": {"Hf–Br": 2.61, "Li–Br": 2.7, "Na–Br": 2.93}, "neighbours": {"Na": "6 Br at 2.93 Å [NaBr₆ octahedron]", "Li": "6 Br at 2.70 Å [LiBr₆ octahedron, angles 83 to 93°]", "Hf": "6 Br at 2.61 Å [HfBr₆ octahedron, angles 87 to 93°]", "Br": "1 Hf at 2.61 Å, 1 Li at 2.70 Å and 1 Na at 2.93 Å"}, "shortest_distances_of_other_pairs_Å": {"Li–Hf": 3.91}, "lowest_mixture_of_other_formulas": [{"formula": "Li2HfBr6", "space_group": "P-31c", "share_of_atoms": 0.5, "formation_energy_eV_per_atom": -1.674, "structure_is_by_analogy": true}, {"formula": "Na2HfBr6", "space_group": "P-31m", "share_of_atoms": 0.5, "formation_energy_eV_per_atom": -1.687, "structure_is_by_analogy": true}], "energy_above_that_mixture_meV_per_atom": 8}, "structure": {"cell": {"a": 6.779, "c": 12.695}, "sites": [["Na", "2b", 0, 0, 0], ["Li", "2c", "1/3", "2/3", 0.25], ["Hf", "2d", "2/3", "1/3", 0.25], ["Br", "12i", 0.0102, 0.3609, 0.6315]], "relaxed_in": "r²SCAN+rVV10", "before_relaxation": {"source": "a calculated one from the Alexandria database", "space_group": "P-31c", "cell": {"a": 6.932, "c": 13.125}, "sites": [["Na", "2b", 0, 0, 0], ["Li", "2c", "1/3", "2/3", 0.25], ["Hf", "2d", "2/3", "1/3", 0.25], ["Br", "12i", 0.0143, 0.3666, 0.6348]]}}, "notes_on_the_results": {"notes": ["Through its 6 Br, Na shares corners with 6 Li and 6 Hf. Through its 6 Br, Li shares edges with 3 Hf, and corners with 6 Na. Through its 6 Br, Hf shares edges with 3 Li, and corners with 6 Na.", "The relaxed crystal is itself among the listed phases, one from Alexandria.", "No moments survive from a start with parallel spins.", "The band gap is indirect, from a point near k = (0.16, 0, 0) to M. The least direct gap lies at M. Here k is in the reciprocal axes of the conventional cell."], "on_the_method": {"known_error": "On compounds with a large volume per atom in our tests, it missed measured formation enthalpies by 0.06 eV per atom and volumes by 1.7% on average. Its competing phases and elements may have used any of our builds. Put on one zero, their energies agreed within 0.13 meV per atom in nine of ten, but about one magnetic run in fifty ended in another state."}}, "run_times": {"relaxation_and_ground_state": ["The learned potential PET-MAD, first guess at the structure, which DFT may not use (18 atoms): 12 s on 4 vCPUs (Intel Xeon).", "r²SCAN+rVV10 single point, 3 runs (18 atoms): from 17 s (18 k-points) to 47 s (75 k-points) on 4 vCPUs (Intel Xeon), summing to 99 s.", "r²SCAN+rVV10 relaxation (18 atoms, 32 k-points, 6 steps): 16 s on 16 vCPUs (Intel Xeon).", "r²SCAN+rVV10 single point with band energies, 2 runs (18 atoms, 32 k-points): 5 s (bands at 26 k-points) and 8 s (bands at 19 k-points) on 16 vCPUs.", "r²SCAN+rVV10+SOC single point with band energies, 2 runs (18 atoms, 18 k-points): 8 s (bands at 9 k-points) and 23 s (with a search for the band edges over many further k-points) on 16 vCPUs.", "Together these used 23 vCPU-minutes."]}}